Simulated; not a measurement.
{"formula": "PaZrSe4", "space_group": "C2/m", "property": "magnetic ground state among collinear orders", "method": {"name": "r²SCAN+rVV10", "program": "dft", "known_error": "On compounds of Ce, Yb and the actinides in our tests, it told rightly whether a magnet has a net moment or is an antiferromagnet in 29 of 41, and gave moments to 30 of 43 that have no magnetic order. Its competing phases and elements may have used any of our builds. Put on one zero, their energies agreed within 0.13 meV per atom in nine of ten, but about one magnetic run in fifty ended in another state."}, "notes": ["The moments are spins alone, and a site's is that within a sphere whose radius is about 0.4 of its atom's shortest bond.", "The values with spin–orbit coupling rest on a further run, with no atom moved and the spins started along c. All the others leave it out.", "The polarisation is averaged over about 0.1 eV.", "Few compounds of Pa have been made, so a missing competing phase is likelier than usual.", "A partly filled 5f shell has several states in r²SCAN, and a calculation can end in one that is up to 0.1 eV per atom above the lowest, with another gap and another ranking of the magnetic orders.", "The moments on protactinium are the spins alone, without the orbital moment, which opposes the spin and is usually as large or larger. The real moments on protactinium, and their order, may be quite different, or they may vanish.", "r²SCAN+rVV10 can give a metal moments that are too large, or that the real one lacks, and can choose the wrong order."], "caution": "Some of these results are doubtful; see the notes after them.", "values": {"magnetic_order": "ferromagnetic", "kind_of_order_is_decided_in_this_method": false, "net_moment_μB_per_formula_unit": 0.96, "magnetisation_T": 0.066, "site_moments_μB": {"Pa": 0.68, "Zr": 0.09}, "spin_polarisation_at_fermi_level_percent": 72, "with_spin_orbit": {"sizes_of_spin_moments_μB": {"Pa": 0.59}, "net_spin_moment_μB_per_formula_unit": 0.81}, "without_it_on_the_same_k_points": {"sizes_of_spin_moments_μB": {"Pa": 0.66}, "net_spin_moment_μB_per_formula_unit": 0.88}, "list_of_orders": [{"order": "parallel spins", "energy_meV_per_magnetic_atom": 0}, {"order": "spins opposed in none of the Pa–Pa pairs at 3.93 Å, none at 6.65 Å and all at 6.94 Å", "energy_meV_per_magnetic_atom": 4.6}, {"order": "spins opposed in none of the Pa–Pa pairs at 3.93 Å, all at 6.65 Å and none at 6.94 Å", "energy_meV_per_magnetic_atom": 5.7}, {"order": "spins opposed in none of the Pa–Pa pairs at 3.93 Å, all at 6.65 Å and all at 6.94 Å", "energy_meV_per_magnetic_atom": 8.4}, {"order": "spins opposed in all of the Pa–Pa pairs at 3.93 Å, half at 6.65 Å and none at 6.94 Å (0.8 μB on Pa)", "energy_meV_per_magnetic_atom": 21}]}, "structure": {"cell": {"a": 12.699, "b": 3.928, "c": 6.94, "beta": 101.38}, "sites": [["Pa", "2a", 0, 0, 0], ["Zr", "2d", 0, 0.5, 0.5], ["Se", "4i", 0.1228, 0, 0.3859], ["Se", "4i", 0.3731, 0, 0.1408]], "relaxed_in": "r²SCAN+rVV10", "starting_structure": "a calculated one from the Alexandria database"}, "ground_state": {"method": "r²SCAN+rVV10", "program": "dft", "energy_above_hull_meV_per_atom": 75}, "notes_on_the_results": {"notes": ["By their coarse meshes of k-points, the list's energies can be several meV off.", "The magnetic order is undecided, since the lowest states are too close to rank with confidence. One of them has opposed spins and no net moment, and the values are for another.", "This is the lowest state found from 12 collinear starts. The list's distances and energies, per Pa, are from rougher runs with fewer k-points, on the structure relaxed from parallel spins. With the two compared states relaxed and with the full k-points, the best other state (spins opposed in all of the pairs at 3.93 Å, half at 6.65 Å and none at 6.94 Å) lies 3.4 meV per Pa higher. The list leaves out further states, from +20 up.", "The best other state, which lay at +21 meV per Pa in the rougher runs, has relaxed into a structure that differs from the ground state's by a strain of up to 1.6% and shifts of up to 0.02 Å. A start with parallel spins that is relaxed from there reaches no clearly lower form.", "It isn't a half-metal: the minority spin has a gap of 1.46 eV, but the Fermi level lies 0.05 eV above it. r²SCAN puts the filled 5f levels of protactinium too high and the empty ones too low, which can close a gap, and then makes its magnetic order and spin polarisation unreliable."]}}